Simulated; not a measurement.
{"material": "Fm-3m MgO(100) on graphene", "what": "A dielectric film's permittivity, and the inverse capacitance of its ideal interface, calculated in r²SCAN+rVV10", "check_against_measurements": "The interface capacitance from this method failed its check against measurements, so it is only an ideal, abrupt interface's and shouldn't be taken for a real device's. On six measured capacitors it did worse than guessing, being about 60 m²/F too low for two of amorphous Al₂O₃, for which sapphire stood in, and from 7 too low to 9 too high for the others. The permittivities were far better than guessing, but also missed the bars that were set beforehand: the static one through a few crystals with soft modes, and the electronic one narrowly.", "cell": {"method": "Both lattices are from r²SCAN+rVV10 in VASP, and the channel is strained to fit the film. This is the pair's smallest fit, whose faces needn't be those that would grow. The learned potential PET-MAD, with D3's dispersion, relaxed 32 placings and chose the endings and how the two lie, on a thicker channel that was then cut to one layer. r²SCAN+rVV10 in our DFT code then relaxed the stack to 0.01 eV/Å, within any symmetry that it nearly had, and with the channel's furthest plane of atoms held where that potential left it. The DFT runs have no spin. It wasn't searched for unstable modes, and nothing tests whether the two would react.", "film": {"bulk_lattice_lengths_A": [4.185, 4.185, 4.185], "atoms": 66, "thickness_between_outer_atoms_A": 21.1, "plane_at_the_interface_before_relaxing": "3 Mg and 3 O"}, "channel": {"bulk_lattice_lengths_A": [2.456, 2.456, 6.64], "atoms": 10, "thickness_between_outer_atoms_A": 0.0, "plane_at_the_interface_before_relaxing": "10 C", "strain_in_the_plane": "+2.2% and −1.6%"}, "shortest_distance_across": "3.36 Å, from the channel's C to the film's Mg"}, "warnings": ["The film meets the channel with a bare cut of its crystal, whose atoms lack neighbours. A real, passivated face may lie further off, and each Å of vacuum adds 11.3 m²/F."], "definitions": "The permittivity is along the film's normal. For a film of thickness t, 1/C per area is t/(ε ε₀) plus this one interface's inverse capacitance, and a capacitor's other interface adds its own. t counts from where the film would begin if all its atoms had the density of its middle, and each Å by which that plane is moved into the film adds 11.29/ε m²/F. A negative value only means that the film acts thinner than t. The added oxide thickness is the same quantity in Å of SiO₂. The channel's quantum capacitance is left out, and is a further term in series, which can be far larger. Here t counts from 2.23 Å above the channel's highest atom. Our DFT code's own output counts t from the input's dielectric_boundary, midway between the two sides, so it prints another value.", "with_relaxed_ions": {"method": "r²SCAN+rVV10, on 6×6 k-points with 0.026 eV of Fermi–Dirac smearing. A charged sheet over the film draws in 3×10¹² electrons per cm², and the values come from a straight line through the potential's change in the film. The ions relax in its field, at 0 K, with the film free along its normal and in shear but clamped in its plane. Constant forces cancel those that the first relaxation left.", "program": "Our DFT code (PAW, 500 eV)", "known_error": "The permittivity was a median of 4% from measurements at room temperature, on 39 crystals, but four of the five measured above 30 came out 18 to 110% too high. The inverse capacitance failed its check, and in trials on about 40 stacks a thicker film, a tighter relaxation or an electrode's finer k-mesh moved it by up to 0.8 m²/F, but for one that then fell into another structure.", "errors_from_the_lines_bend_and_any_leak_alone": {"permittivity": 0.02, "inverse_capacitance_m2_per_F": 0.03}, "static_permittivity": 9.84, "inverse_interface_capacitance_m2_per_F": 7.6, "added_oxide_thickness_A": 2.6}, "with_frozen_ions": {"method": "r²SCAN+rVV10, on 6×6 k-points with 0.026 eV of Fermi–Dirac smearing. A charged sheet over the film draws in 3×10¹² electrons per cm², and the values come from a straight line through the potential's change in the film. The ions are frozen.", "program": "Our DFT code (PAW, 500 eV)", "known_error": "The permittivity was 5% too high on average, against 36 measured crystals. This inverse capacitance wasn't compared with measurements. A k-mesh twice as fine moved it by up to 0.3 m²/F on ten electrodes. VASP repeated it within 0.5 on five of the six stacks that had a value in both codes.", "errors_from_the_lines_bend_and_any_leak_alone": {"permittivity": 0.0008, "inverse_capacitance_m2_per_F": 0.01}, "electronic_permittivity": 3.02, "inverse_interface_capacitance_m2_per_F": 8.7, "added_oxide_thickness_A": 3.0}, "bulk_crystal": {"method": "The dielectric response of the film's bulk crystal in r²SCAN+rVV10, along the film's normal, at 0 K and in a fixed cell", "program": "our DFT code", "known_error": "Against measurements, the electronic value was 5% too high on average (41 crystals). The static one was a median of 5% off (43), but up to 60% too high where a mode is soft, and over three times too high in rutile.", "pressure_at_this_lattice_GPa": 1.3, "static_permittivity": 9.38, "electronic_permittivity": 3.01}, "structure": {"about": "As relaxed above. The first 66 atoms are the film's.", "cell_in_the_plane_A": [[2.959, 2.959], [-5.918, 2.959]], "symbols": "Mg O Mg O Mg O Mg O Mg O Mg O Mg O Mg O Mg O Mg O Mg O Mg O Mg O Mg O Mg O Mg O Mg O Mg O Mg O Mg O Mg O Mg O Mg O Mg O Mg O Mg O Mg O Mg O Mg O Mg O Mg O Mg O Mg O C C C C C C C C C C", "positions_A": "-2.95 2.96 30.30; -1.47 4.44 30.35; -1.47 4.44 28.22; 0.01 2.96 28.22; -2.95 2.96 26.12; -1.47 4.44 26.12; -1.47 4.44 24.02; -2.95 2.96 24.02; -2.95 2.96 21.92; -1.47 4.44 21.92; -1.47 4.44 19.82; -2.95 5.92 19.82; -2.95 2.96 17.72; -1.47 4.44 17.72; -1.47 4.44 15.61; 0.01 2.96 15.61; -2.95 2.96 13.51; -1.47 4.44 13.51; -1.47 4.44 11.41; -2.95 2.96 11.41; -2.95 2.96 9.33; -1.47 4.44 9.29; 2.97 2.96 30.30; 1.49 1.48 30.35; 1.49 1.48 28.22; -2.95 2.96 28.22; 2.97 2.96 26.12; 1.49 1.48 26.12; 1.49 1.48 24.02; 0.01 0.00 24.02; -2.95 5.92 21.92; 1.49 1.48 21.92; 1.49 1.48 19.82; 0.01 2.96 19.82; 0.01 0.00 17.72; 1.49 1.48 17.72; 1.49 1.48 15.61; -2.95 2.96 15.61; -5.91 2.96 13.51; -4.43 4.44 13.51; -4.43 4.44 11.41; -5.91 2.96 11.41; -5.91 2.96 9.33; -4.43 4.44 9.29; 0.01 2.96 30.30; -1.47 1.48 30.35; -1.47 1.48 28.22; 2.97 2.96 28.22; 0.01 2.96 26.12; -1.47 1.48 26.12; -1.47 1.48 24.02; 0.01 2.96 24.02; 0.01 2.96 21.92; -1.47 1.48 21.92; -1.47 1.48 19.82; -2.95 2.96 19.82; 0.01 2.96 17.72; -1.47 1.48 17.72; -1.47 1.48 15.61; -2.95 5.92 15.61; 0.01 2.96 13.51; -1.47 1.48 13.51; -1.47 1.48 11.41; 0.01 2.96 11.41; 0.01 2.96 9.33; -1.47 1.48 9.29; -2.46 3.45 6.04; -2.86 4.83 6.02; 1.69 2.27 6.00; 1.29 3.64 6.00; -4.83 2.86 6.02; 0.69 1.28 6.00; -0.09 4.04 6.02; -3.45 2.46 6.04; -0.68 1.68 6.00; -1.08 3.05 6.02"}, "run_times": ["structure search with the learned potential PET-MAD and D3 (106 atoms): 296 s on 16 vCPUs (AMD EPYC).", "r²SCAN+rVV10 relaxation of the stack in our DFT code (76 atoms): 104 s on 16 vCPUs (AMD EPYC).", "r²SCAN+rVV10 gating of the stack with frozen ions in our DFT code (76 atoms): 159 s on 16 vCPUs (AMD EPYC).", "r²SCAN+rVV10 gating of the stack with relaxed ions in our DFT code (76 atoms): 500 s on 16 vCPUs (AMD EPYC).", "r²SCAN+rVV10 dielectric response of the bulk crystal in our DFT code (2 atoms): 12 s on 16 vCPUs (AMD EPYC)."]}